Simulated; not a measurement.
{"formula": "MnPO4", "space_group": "C2/c", "property": "a calculation that gave no result", "of": {"calculation": "magnetocrystalline anisotropy", "settings": {"functional": "r2SCAN", "self-consistent": false}}, "method": {"name": "magnetocrystalline anisotropy, for the crystal as relaxed in r²SCAN+U (U = 1.7 eV on Mn)", "program": "dft"}, "notes": ["The remaining notes are on the crystal's structure and ground state.", "In our tests on oxides, the gap in r²SCAN with a U missed measured ones by 0.5 eV on average, and was about as often too wide as too narrow.", "r²SCAN+U can choose the wrong magnetic order, or give one to a crystal that really has none."], "caution": "The crystal's structure or ground state is in some doubt; see the notes after the results.", "structure": {"cell": {"a": 9.364, "b": 7.573, "c": 9.999, "beta": 113.73}, "sites": [["Mn", "8f", 0.2249, 0.0601, 0.4269], ["P", "8f", 0.0772, 0.2238, 0.0769], ["O", "8f", 0.1076, 0.2374, 0.4774], ["O", "8f", 0.1107, 0.1324, 0.9564], ["O", "8f", 0.1276, 0.4174, 0.0949], ["O", "8f", 0.1429, 0.1246, 0.2184]], "relaxed_in": "r²SCAN+U (U = 1.7 eV on Mn)", "starting_structure": "a calculated one from the Alexandria database"}, "ground_state": {"method": "r²SCAN+U", "program": "dft", "energy_above_hull_meV_per_atom": 64, "magnetic_order": "antiferromagnetic"}, "notes_on_the_results": {"notes": ["The anisotropy is not settled, since the spins' response to spin–orbit coupling comes out unstable. An unstable response may be the method's fault, or the calculated collinear order may be no minimum.", "The remaining notes are on the crystal's structure and ground state.", "The crystal lies 64 meV per atom above another structure of this formula, one built by analogy with a form of MnAsO₄, in space group P2_1/c.", "In rougher runs, whose k-points may differ, another magnetic order lies only 1.7 meV per Mn above the one that is given, and has a gap in r²SCAN+U that is about 0.4 eV narrower."]}, "run_times": {"this_calculation": ["r²SCAN single point with force-theorem magnetic anisotropy, stopped by an error, 3 runs (24 atoms, 45 k-points, spin-polarised): 1.8 to 2.8 min each on 16 vCPUs (Intel Xeon), summing to 6.5 min."]}}